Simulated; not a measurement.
{"formula": "CuGeSiP3", "space_group": "Cm", "property": "phonon spectrum", "method": {"name": "harmonic phonons by finite displacements in r²SCAN", "program": "The DFT code for the forces and phonopy 4.13 for the interpolation, with our own scripts for the force constants and sums", "known_error": "In our tests on crystals that r²SCAN makes metals without moments, the entropy at 298 K was typically 2% from the measured one and at worst 13% too low (13 crystals), the highest optical frequency at Γ, without any longitudinal shift, typically 4% and at worst 14% (14), and the zone's boundary wasn't tested."}, "notes": ["The force constants are from frozen waves at 12 distinct wavevectors, on a superlattice that is at least 10 Å across.", "The electrons are smeared by 0.15 eV, which weakens any anomaly that comes from the Fermi surface.", "The sums over the modes are given whether or not the crystal survives to each temperature, and leave out anharmonicity, thermal expansion and the electrons' part.", "The k-points can move a metal's low modes far: in our tests a denser mesh raised one by half in one metal, and made a large imaginary one real in another.", "An instability that the Fermi surface causes between the calculated wavevectors could be missed, as could a weak one to a uniform strain.", "The Debye temperature is that of a Debye spectrum with the same mean frequency, and can lie far from the usual one, which rests on the sound waves.", "The dispersion's lines are in the reciprocal axes of the conventional cell, and run from Γ up to the wave that doubles the primitive cell. A point with * is interpolated, which is least sure for the lowest branches, and can make a real mode imaginary.", "Wavevectors q are in the reciprocal axes of the conventional cell."], "caution": "Some of these results are doubtful; see the notes after them.", "values": {"has_imaginary_modes": false, "highest_frequency_cm-1": 514, "optical_frequencies_at_gamma_cm-1": [91, 142, 157, 166, 239, 249, 323, 326, 353, 360, 376, 386, 426, 473, 503], "frequencies_at_zone_boundary_cm-1": {"q = (1, 0, 0)": [73, 83, 106, 120, 127, 134, 156, 201, 258, 321, 328, 353, 370, 382, 398, 428, 476, 514], "q = (0, 0, 1/2)": [78, 90, 97, 113, 124, 125, 171, 211, 257, 325, 334, 357, 368, 385, 392, 429, 479, 506], "q = (1, 0, 1/2)": [78, 91, 97, 116, 122, 123, 166, 223, 248, 325, 330, 358, 370, 383, 397, 428, 477, 511], "q = (1/2, 1/2, 1/2)": [89, 93, 122, 146, 157, 169, 235, 245, 280, 332, 336, 352, 370, 377, 382, 413, 456, 494], "q = (1/2, 1/2, 0)": [111, 116, 121, 138, 144, 169, 217, 246, 273, 333, 341, 352, 372, 379, 384, 412, 454, 495]}, "dispersion_cm-1": {"(ζ, 0, 0)": {"ζ = 0": [0, 0, 0, 91, 142, 157, 166, 239, 249, 323, 326, 353, 360, 376, 386, 426, 473, 503], "ζ = 1/4*": [25, 33, 52, 92, 140, 153, 163, 235, 250, 323, 326, 353, 360, 377, 388, 427, 473, 505], "ζ = 1/2*": [47, 64, 91, 97, 137, 143, 155, 225, 253, 323, 327, 353, 362, 380, 393, 428, 474, 509], "ζ = 3/4*": [64, 87, 91, 124, 132, 135, 148, 211, 257, 322, 327, 353, 367, 382, 396, 428, 475, 512], "ζ = 1": [73, 83, 106, 120, 127, 134, 156, 201, 258, 321, 328, 353, 370, 382, 398, 428, 476, 514]}, "(0, ζ, 0)": {"ζ = 0": [0, 0, 0, 91, 142, 157, 166, 239, 249, 323, 326, 353, 360, 376, 386, 426, 473, 503], "ζ = 1/4*": [67, 89, 119, 139, 150, 159, 201, 246, 249, 322, 341, 342, 367, 371, 380, 439, 461, 493], "ζ = 1/2*": [102, 113, 122, 136, 141, 172, 218, 250, 273, 337, 343, 354, 361, 376, 389, 412, 457, 493], "ζ = 3/4*": [101, 106, 116, 122, 130, 163, 211, 226, 257, 325, 339, 344, 369, 376, 389, 443, 460, 504], "ζ = 1": [73, 83, 106, 120, 127, 134, 156, 201, 258, 321, 328, 353, 370, 382, 398, 428, 476, 514]}, "(0, 0, ζ)": {"ζ = 0": [0, 0, 0, 91, 142, 157, 166, 239, 249, 323, 326, 353, 360, 376, 386, 426, 473, 503], "ζ = 1/8*": [31, 32, 56, 90, 140, 152, 160, 238, 249, 326, 326, 354, 360, 375, 389, 427, 474, 504], "ζ = 1/4*": [58, 64, 88, 105, 134, 136, 151, 232, 252, 325, 331, 355, 362, 377, 393, 428, 476, 505], "ζ = 3/8*": [75, 87, 92, 110, 127, 136, 154, 220, 256, 325, 334, 356, 366, 382, 394, 429, 478, 506], "ζ = 1/2": [78, 90, 97, 113, 124, 125, 171, 211, 257, 325, 334, 357, 368, 385, 392, 429, 479, 506]}}, "density_of_states": {"bin_width_cm-1": 40, "percent_of_modes": [0, 2, 15, 14, 5, 6, 8, 0, 17, 16, 5, 6, 6]}, "mean_frequency_cm-1": 275, "mean_frequency_by_element_cm-1": {"Cu": 160, "Ge": 193, "Si": 344, "P": 317}, "debye_temperature_of_the_mean_frequency_K": 527, "widest_gap_cm-1": 41, "branch_groups": [{"branches": 9, "range_cm-1": [0, 280], "kinetic_energy_percent": {"Cu": 30, "P": 29, "Ge": 26, "Si": 15}}, {"branches": 6, "range_cm-1": [321, 402], "kinetic_energy_percent": {"P": 83, "Ge": 11}}, {"branches": 1, "range_cm-1": [412, 443], "kinetic_energy_percent": {"Si": 52, "P": 47}}, {"branches": 1, "range_cm-1": [453, 479], "kinetic_energy_percent": {"Si": 52, "P": 48}}, {"branches": 1, "range_cm-1": [490, 514], "kinetic_energy_percent": {"Si": 57, "P": 43}}], "zero_point_energy_meV_per_atom": 51.1, "vibrational_free_energy_meV_per_atom": {"50 K": 51, "100 K": 49, "200 K": 38, "298 K": 17, "600 K": -84, "1000 K": -275}, "vibrational_entropy_J_per_K_mol_atoms": {"50 K": 1.6, "100 K": 6.1, "200 K": 15.7, "298 K": 23.6, "600 K": 39.5, "1000 K": 51.9}, "isochoric_heat_capacity_J_per_K_mol_atoms": {"50 K": 3.8, "100 K": 9.9, "200 K": 17.8, "298 K": 21.1, "600 K": 23.9, "1000 K": 24.5}, "isochoric_specific_heat_at_298_K_J_per_g_K": 0.493, "mean_on_site_force_constant_N_per_m": {"Cu": 118, "Ge": 207, "Si": 229, "P": 206}, "rms_displacement_along_one_axis_at_298_K_Å": {"Cu": 0.09, "Ge": 0.078, "Si": 0.077, "P": 0.078}, "rms_displacement_along_one_axis_at_0_K_Å": {"Cu": 0.045, "Ge": 0.04, "Si": 0.048, "P": 0.047}, "rms_displacement_by_axis_at_298_K_Å": {"Cu": {"a": 0.088, "b": 0.092, "c": 0.089}, "Ge": {"a": 0.077, "b": 0.078, "c": 0.077}, "Si": {"a": 0.076, "b": 0.078, "c": 0.077}, "P": {"a": 0.077, "b": 0.079, "c": 0.077}}}, "structure": {"cell": {"a": 12.36, "b": 3.73, "c": 5.319, "beta": 115.37}, "sites": [["Cu", "2a", 0, 0, 0], ["Ge", "2a", 0.3354, 0, 0.3246], ["Si", "2a", 0.6616, 0, 0.6485], ["P", "2a", 0.1611, 0, 0.9029], ["P", "2a", 0.5031, 0, 0.2412], ["P", "2a", 0.8335, 0, 0.5943]], "relaxed_in": "r²SCAN", "starting_structure": "a calculated one from the Open Quantum Materials Database"}, "ground_state": {"method": "r²SCAN", "program": "dft", "energy_above_hull_meV_per_atom": 7, "magnetic_order": "none"}, "notes_on_the_results": {"notes": ["The zone's boundary is listed only where a wave doubles the cell. The softest mode there has 51% of its kinetic energy on Cu, 27% on P and 21% on Ge, and moves the atoms mostly along b. Cu moves furthest.", "It's calculated as a metal, without LO–TO splitting, so if the real crystal has a gap, the top of each band of modes may be too low.", "The remaining notes are on the crystal's structure and ground state.", "The ground state's bands, in r²SCAN, touch or overlap only slightly, and that functional can close a real gap."]}, "run_times": {"this_property": ["r²SCAN single point, 178 runs: from 12 s (6 atoms, 864 k-points) to 1.9 min (36 atoms, 144 k-points) on 16 vCPUs (AMD EPYC), summing to 2.4 h.", "phonopy, phonon spectrum and thermal properties from given force constants (6 atoms): 2 s on 4 vCPUs (Intel Xeon).", "phonopy, phonon density of states from given force constants (6 atoms): 1 s on 4 vCPUs (Intel Xeon).", "phonopy, phonon dispersion from given force constants (6 atoms): 1 s on 4 vCPUs (Intel Xeon).", "Together these used 38 vCPU-hours."]}}